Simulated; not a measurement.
{"formula": "Hf7ZrO16", "space_group": "I-4m2", "property": "point defect", "of": {"defect": "Hf vacancy", "site": ["Hf", "8h", 0.2501, 0.7501, 0.25]}, "method": {"name": "r²SCAN supercell at one k-point, searched from several starting structures in PBEsol, corrected for its size, and set against HSE06's band edges", "program": "VASP 6.6.1, with our DFT code for the band edges and the permittivity, and pydefect 0.10.1 for the correction", "known_error": "This sort of defect wasn't checked systematically, but donors' levels deeper than 0.1 eV were 0.4 eV from measured ones on average, and anion vacancies' 0.6 eV; formation energies were 0.5 eV off for Schottky and Frenkel pairs, nearly all in halides, and a like calculation of neutral oxygen vacancies was 0.8 eV off."}, "notes": ["Only the nearest neighbours are listed, so longer bonds may be left out.", "The remaining notes are on the crystal's structure and ground state.", "The gap in r²SCAN is typically 20 to 30% too narrow, by our tests."], "caution": "Some of these results are doubtful; see the notes after them.", "structure": {"cell": {"a": 7.16, "c": 10.412}, "sites": [["Hf", "2a", 0, 0, 0], ["Hf", "4f", 0, 0.5, 0.0005], ["Hf", "8h", 0.2501, 0.7501, 0.25], ["Zr", "2b", 0, 0, 0.5], ["O", "8i", 0.2484, 0, 0.152], ["O", "8i", 0.2504, 0, 0.9021], ["O", "8i", 0.2503, 0, 0.6521], ["O", "8i", 0.2515, 0, 0.4013]], "relaxed_in": "r²SCAN", "starting_structure": "an ordered model of a disordered alloy, made by putting other elements into a structure from the Materials Project or the Crystallography Open Database and relaxing it with the learned potential PET-OMat"}, "values": {"stable_charges": null, "transition_levels": null, "formation_energy_with_fermi_level_at_valence_band_top_eV": null, "formation_energy_with_fermi_level_in_mid_gap_eV": null}, "ground_state": {"method": "r²SCAN", "program": "our DFT code", "energy_above_hull_meV_per_atom": 45, "magnetic_order": "none"}, "notes_on_the_results": {"notes": ["Charges from +4 to −4 were calculated, in a supercell of 96 atoms whose images lie 10.1 Å apart. There, at one mean-value k-point, away from Γ, VASP relaxed 60 defect structures with PBEsol, and then, with r²SCAN, the best at each charge that the defect held. A relaxation stops, often at its first step in the second functional, once it is predicted to gain under 4 meV more in the first or 8 meV in the second, and that gain is counted. One that runs out of steps may have up to 50 meV left. The size correction (after Kumagai and Oba) uses a static permittivity of 17 to 148 by axis. Of three sites it is on the one that is lowest at a charge of −4, by 0.37 and 0.40 eV in PBEsol. Its other charges were started only there, and on another site its levels may differ.", "The band edges are HSE06's, by our DFT code, 6.2 eV apart. Aligned by the mean electrostatic potential, HSE06's valence-band top lies 0.68 eV below r²SCAN's, and its conduction-band bottom 0.46 eV above r²SCAN's, whose gap is 5.09 eV with the supercell's settings. These values leave out spin–orbit coupling, which hardly changes the ground state's gap. Unless it is said below, a deep level stays put while those edges move, so its depth changes by that edge's shift.", "The defect's levels aren't settled, since at a charge of −2 the whole cell rearranged. Started from the same rearrangement, the perfect supercell falls by 2.43 eV in PBEsol, so at the search's rough settings the crystal itself isn't stable.", "The study goes on without counting those runs of the defect, so none of the numbers below is settled. As the Fermi level rises through the gap, the defect's charge goes from +4 to +3, then 0, then −4. (+4/+3) lies 1.18 eV above the valence-band top and 5.04 eV below the conduction-band bottom. (+3/0) lies 1.77 eV above the valence-band top and 4.46 eV below the conduction-band bottom. It takes more than one electron at once (negative U), and there the charge +2 lies 0.74 eV higher and +1 lies 0.04 eV higher. (0/−4) lies 1.79 eV above the valence-band top and 4.44 eV below the conduction-band bottom. It takes more than one electron at once (negative U), and there the charge −1 lies 0.01 eV higher, −2 lies 0.37 eV higher and −3 lies 0.53 eV higher with its hole self-trapped (and its self-interaction taken out).", "At a charge of −4, its 8 nearest O (at first 2.06 to 2.39 Å away) move by up to 0.6 Å outwards and 0.1 Å inwards. At a charge of 0, one O atom nearby moves 2.4 Å, into the empty site, and then has 2 O at 1.45 Å. At a charge of +3, with one unpaired electron and 91% of the atoms' spin on three O, one O atom nearby moves 2.4 Å, into the empty site, and then has 2 O at 1.32 to 1.40 Å, while one other O atom moves 1.3 Å away from the site, and 5 atoms have between them formed 3 O–O bonds of 1.32 to 1.48 Å. At a charge of +4, one O atom nearby moves 2.4 Å, into the empty site, and then has 2 O at 1.27 to 1.32 Å, while one other O atom moves 1.3 Å away from the site, and 5 atoms have between them formed 3 O–O bonds of 1.27 to 1.47 Å.", "Formation energy, not settled: −0.09 eV with the Fermi level in mid-gap (−1.29 eV at the valence-band top and −12.54 eV at the conduction-band bottom), under the conditions of growth that favour the defect most, with a chemical potential, counted from the element at 0 K, of −9.21 eV for Hf, in equilibrium with O₂ gas at 1000 K and 1 bar and solid HfO₂ from the Materials Project. Under the conditions that favour it least, it costs 8.63 eV more. Where the energy is below zero, the defect would form until it had moved the Fermi level. These energies put the crystal 45 meV per atom above its competing phases of other formulas, so it is taken as level with them, which narrows the chemical potentials' range or fixes them.", "At a charge of 0 the defect can capture an electron from the conduction-band bottom, which frees 4.42 eV. Its luminescence isn't settled, since with the atoms held the charge of −1 didn't stay on the defect, so these numbers are only for information. The atoms then rearrange, by 32.7 amu^½ Å in mass-weighted distance, and give 4.11 eV to phonons, so the emission peaks at 0.31 eV. Of that relaxation, 0.33 eV is the correction for the cell's size, mostly for the ions' polarisation beyond it. The motion and its forces are only those within the cell. An atom moves by 1.5 Å or more, so that distance is too long if a like site lies nearer. By the forces that set off that motion, the phonons' mean energy is 16 meV, and so the Huang–Rhys factor is 264. That makes the band 0.60 eV wide at half its height in the cold, and 1.10 eV at 300 K. The two states' parabolas cross 0.01 eV up, which is the classical barrier to capture without light. Any error in HSE06's gap passes into these energies. This capture is at the level (0/−1), 1.80 eV above the valence-band top and 4.42 eV below the conduction-band bottom. That isn't among the levels above, since the state at a charge of −1 misses being stable by 0.01 eV where it comes nearest. In that state, with one unpaired electron and 86% of the atoms' spin on two O, one O atom nearby moves 1.1 Å, and then has 1 O at 1.35 Å, while 7 other O atoms move 0.6 to 1.1 Å.", "At a charge of +4, 0, −1 and −2 at least one starting structure didn't settle, or rearranged the whole cell, and is left out. At a charge of −2 or above, the vacancy's holes can bond the anions around it in many ways. So further starting structures brought those anions together, or moved one towards the empty site. The most promising new structures, if any, were also relaxed in r²SCAN, and count where it finds them clearly lower. A still lower one isn't ruled out.", "These further numbers aren't settled. Another state at a charge of −2 isn't counted, since the whole cell rearranged. If it is counted, then by r²SCAN's own states, at +4, +3, +2, +1, 0, −1, −2, −3 and −4, without the trapped one, (+3/−2) lies 1.59 eV above the valence-band top, and (−2/−4) lies 2.25 eV above the valence-band top. A rearranged cell's energy may include the 2.43 eV that the perfect supercell gains too."]}, "run_times": {"this_property": ["Our DFT code, r²SCAN single point (24 atoms, 75 k-points): 10 s on 4 vCPUs (AMD EPYC 9R05).", "Our DFT code, HSE06 single point with band energies (24 atoms, 3×3×3 k-mesh, bands at 4 k-points): 2.6 min on 16 vCPUs (Intel Xeon).", "Our DFT code, r²SCAN single point with band energies (24 atoms, 75 k-points, bands at 4 k-points): 18 s on 4 vCPUs (AMD EPYC 9R45).", "Our DFT code, r²SCAN DFPT Γ-point phonons, permittivity and Born charges with their ground state (24 atoms, 75 k-points, further k-points of its own for the field's response): 4.7 min on 4 vCPUs (AMD EPYC 9R45).", "pydefect, finite-size charge corrections, 72 runs: 2 to 9 s each on 4 vCPUs, summing to 3.9 min.", "Its runs, timed or not, include those on the perfect crystal, and any on an element, but not those behind its hull of competing phases."]}}